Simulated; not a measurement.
{"formula": "Rb6AgF12", "space_group": "R-3", "property": "orbital make-up of the electronic states", "method": {"name": "r²SCAN, with Löwdin's projections of the states", "program": "our DFT code", "known_error": "In our tests on 61 crystals, our DFT code and VASP agreed within 0.05 eV on a centre and 1 point on a share nine times in ten, but another choice of orbitals often changes a share by 10 to 60% of itself, and typically moves a centre by 0.1 eV, or by 0.3 for an early metal's d and 0.7 for a metal's p."}, "notes": ["Our DFT code projects the states on free atoms' orbitals, made orthogonal by Löwdin's method, and our own script averages over energy, so counts and shares are approximate.", "A shell's centre is the mean energy of the middle 80% of its filled states, over all its element's atoms, and its marks are the means around their 10% and 90% points. Its count includes its share of the bonds, so a formally empty shell has one too.", "What a shell has below the lowest energy that is counted, as in the 2s bands of N, O and F, is left out, so its count can be short.", "Energies are from the valence-band top, and states are counted down to −12 eV, or −17 for Rb 4p. A shell may have gaps between its marks, so its centre is a mean and needn't be a level. Weight in a distant band can pull a mark far out, and the centre too.", "The shares of the highest filled and the lowest empty state are means over any states that are degenerate with them. Those within 0.3 eV can differ, since a flatter band nearby can outweigh that state.", "The rest of the states lies in shells that aren't named, such as most elements' outer s, or in no orbital, as between the atoms. Most metals' empty p shells aren't projected on, so their neighbours' counts and shares take in part of that weight.", "These states are calculated without spin–orbit coupling, which would split Rb 4p.", "The remaining notes are on the crystal's structure and ground state.", "r²SCAN can choose the wrong magnetic order, or give one to a crystal that really has none."], "caution": "The crystal's structure or ground state is in some doubt; see the notes after the results.", "structure": {"cell": {"a": 11.495, "c": 10.786}, "sites": [["Rb", "18f", 0.0585, 0.4881, 0.3252], ["Ag", "3a", 0, 0, 0], ["F", "18f", 0.0339, 0.167, 0.8946], ["F", "18f", 0.0622, 0.4922, 0.0578]], "relaxed_in": "r²SCAN", "starting_structure": "a calculated one from the Alexandria database"}, "values": {"filled_shells": {"Rb 4p": {"electrons_per_atom": 6.0, "centre_eV": -8.25, "lower_mark_eV": -8.5, "upper_mark_eV": -8.0}, "Ag 4d": {"electrons_per_atom": 8.9, "centre_eV": -3.34, "lower_mark_eV": -5.0, "upper_mark_eV": -0.6}, "F 2p": {"electrons_per_atom": 5.6, "centre_eV": -2.35, "lower_mark_eV": -4.1, "upper_mark_eV": -1.3}}, "shares_within_0.3_eV_of_the_valence_band_top_percent": {"F 2p": 61, "Ag 4d": 36, "the rest": 3}, "shares_within_0.3_eV_of_the_conduction_band_bottom_percent": {"F 2p": 96, "the rest": 4}, "shares_of_the_highest_filled_state_percent": {"F 2p": 62, "Ag 4d": 36, "the rest": 2}, "shares_of_the_lowest_empty_state_percent": {"F 2p": 94, "the rest": 6}, "other_spins_edge_below_the_valence_band_top_eV": 0.92, "other_spins_edge_above_the_conduction_band_bottom_eV": 1.04, "top_and_bottom_have_opposite_spins": false}, "ground_state": {"method": "r²SCAN", "program": "our DFT code", "energy_above_hull_meV_per_atom": 65, "magnetic_order": "ferrimagnetic"}, "notes_on_the_results": {"notes": ["The highest energy at which Rb 4p holds most of the states is −8.07 eV, and the next band begins 2.65 eV above that.", "The remaining notes are on the crystal's structure and ground state.", "Without a U, the gap in r²SCAN of a compound with moments on an open d shell can be several times too narrow."]}, "run_times": {"this_property": ["Our DFT code, r²SCAN single point with density of states (19 atoms, 4×4×4 k-mesh, 8×8×8 k-mesh for the density of states, spin-polarised): 92 s on 16 vCPUs (Intel Xeon)."]}}